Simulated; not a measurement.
{"formula": "GdAuSn", "space_group": "P6_3mc", "property": "Mössbauer parameters", "of": {"nucleus": "119Sn"}, "method": {"name": "r²SCAN", "program": "dft", "known_error": "In our tests its isomer shifts missed 27 measured ones by 0.12 mm/s on average, and its splittings were typically a quarter off, and too large for tin(II)."}, "notes": ["The parameters are for atoms at rest. Velocities are for the γ ray of 23.87 keV. The splitting has the sign of eQVzz, for the excited level's tabulated quadrupole moment Q of −132 mb (Stone, IAEA, INDC(NDS)-0833, 2021).", "The hyperfine field rests on the calculated magnetic order, leaves out its orbital and dipolar parts, and isn't given as a value. At Sb in Pd₂MnSb it was 15% too large (Phys. Rev. C 13, OSTI 7362589).", "The isomer shift is against CaSnO₃ or SnO₂, from the density at the nucleus by a straight line that is fitted to the measured shifts of 27 sites. How well it ranks similar crystals hasn't been tested.", "Spin–orbit coupling is left out, which can move the gradients at and beside Gd, Au and Sn. In our tests it moved some heavy elements' by next to nothing, and Bi's in Bi₂Se₃ by over half.", "The gradients are those of the magnetic state, whose order, uneven filling of the orbitals or slight distortion can give a site a gradient or an asymmetry that the structure's symmetry forbids.", "The remaining notes are on the crystal's structure and ground state.", "A real form can lie above another if it is made at high pressure or temperature. DFT can also misrank two forms, as r²SCAN puts rutile above anatase, and hcp Co above bcc.", "r²SCAN can choose the wrong magnetic order in a metal."], "caution": "The crystal's structure or ground state is in some doubt; see the notes after the results.", "structure": {"cell": {"a": 4.7, "c": 7.505}, "sites": [["Gd", "2a", 0, 0, 0], ["Au", "2b", "1/3", "2/3", 0.1755], ["Sn", "2b", "1/3", "2/3", 0.7754]], "relaxed_in": "r²SCAN", "starting_structure": "a calculated one from the Materials Project"}, "values": {"sites": {"Sn": {"isomer_shift_mm_per_s": 1.74, "quadrupole_splitting_mm_per_s": -0.69, "Vzz_1e21_V_per_m2": 8.35, "asymmetry": 0.01, "Vzz_axis": "along c (towards a neighbouring Au)", "contact_hyperfine_field_T": null}}}, "ground_state": {"method": "r²SCAN", "program": "dft", "energy_above_hull_meV_per_atom": 33, "magnetic_order": "antiferromagnetic"}, "notes_on_the_results": {"notes": ["At Sn the calculation gives a contact hyperfine field of size 2.0 T.", "By Löwdin's projections, Sn's valence shell holds 1.42 s and 3.24 p electrons, of which the p orbital along the axis of Vzz holds 1.01 electrons, and the two across it 1.11 each on average. These counts move charge from anions to cations, so they compare only between sites with like neighbours, and to about 0.03 electron. In our tests an imbalance of under 0.2 electron followed the gradient poorly. In a few test crystals an s electron was worth about +3.6 mm/s of shift, and a p electron −0.4.", "The remaining notes are on the crystal's structure and ground state.", "The crystal lies 33 meV per atom above another structure of this formula, one from the Materials Project in space group F-43m.", "A non-collinear magnetic order, of which none was calculated, is likely to be lower."]}, "run_times": {"this_property": ["r²SCAN single point with electric field gradients, 2 runs (12 atoms, spin-polarised): 47 s (320 k-points) and 90 s (700 k-points) on 16 vCPUs (AMD EPYC).", "r²SCAN single point (12 atoms, 378 k-points, spin-polarised): 73 s on 16 vCPUs (AMD EPYC).", "Together these used 56 vCPU-minutes."]}}